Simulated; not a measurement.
{"formula": "Sr2CaNbO6", "space_group": "C2/m", "property": "Bader charges", "method": {"name": "r²SCAN, with Bader's analysis of the density", "program": "our DFT code", "known_error": "In our tests on over 100 crystals, our DFT code's and VASP's mean charges of an element differed by 0.01 e in the median, and by about 0.3 e at most, in perchlorates, where our DFT code's match a calculation with all the electrons."}, "notes": ["A Bader charge is not an oxidation state: in a salt it's usually smaller, and in an alloy it also counts how the atoms share the space.", "Our own script averages the atoms' charges, and gives any maximum of the density on a bond between two like atoms of a non-metal or metalloid to those atoms.", "Electrons between the atoms, as in an electride, count as an atom's unless the density has a maximum there.", "The remaining notes are on the crystal's structure and ground state.", "r²SCAN can give a metal moments that are too large, or that the real one lacks, and can choose the wrong order."], "caution": "The crystal's structure or ground state is in some doubt; see the notes after the results.", "values": {"mean_charges_e": {"Sr": 1.63, "Ca": 1.57, "Nb": 2.87, "O": -1.28}, "mean_basin_volumes_Å3": {"Sr": 17.2, "Ca": 11.1, "Nb": 8.7, "O": 15.0}}, "structure": {"cell": {"a": 10.099, "b": 5.891, "c": 5.895, "beta": 124.73}, "sites": [["Sr", "4i", 0.2471, 0, 0.7287], ["Ca", "2a", 0, 0, 0], ["Nb", "2d", 0, 0.5, 0.5], ["O", "4i", 0.2719, 0, 0.1738], ["O", "8j", 0.0555, 0.2646, 0.3262]], "relaxed_in": "r²SCAN", "starting_structure": "a calculated one from the Alexandria database"}, "ground_state": {"method": "r²SCAN", "program": "our DFT code", "energy_above_hull_meV_per_atom": 109, "magnetic_order": "ferromagnetic"}, "notes_on_the_results": {"notes": ["The remaining notes are on the crystal's structure and ground state.", "The crystal's carriers and moments are those of holes in its anions' p bands. A functional without exact exchange spreads such holes too far, and so can a hybrid on the same symmetric structure. A real crystal would probably trap them, on single anions or in bonds between two, and not be a magnetic metal."]}, "run_times": {"this_property": ["Our DFT code, r²SCAN single point with Bader charges (10 atoms, 576 k-points, spin-polarised): 31 s on 16 vCPUs (AMD EPYC)."]}}